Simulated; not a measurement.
{"formula": "Rb2KAgCl4", "space_group": "Cmcm", "property": "Bader charges", "method": {"name": "r²SCAN+rVV10, with Bader's analysis of the density", "program": "our DFT code", "known_error": "In our tests on over 100 crystals, our DFT code's and VASP's mean charges of an element differed by 0.01 e in the median, and by about 0.3 e at most, in perchlorates, where our DFT code's match a calculation with all the electrons."}, "notes": ["Sites are numbered by element in the order of the structure's list, and are given only where an element's atoms differ by 0.05 e or more.", "A Bader charge is not an oxidation state: in a salt it's usually smaller, and in an alloy it also counts how the atoms share the space.", "Our own script averages the atoms' charges, and gives any maximum of the density on a bond between two like atoms of a non-metal or metalloid to those atoms.", "The remaining notes are on the crystal's structure and ground state.", "r²SCAN+rVV10 puts Cu's and Ag's filled d levels too high, so such a compound's gap is typically 1 to 2 eV too narrow, and can close."], "values": {"mean_charges_e": {"Rb": 0.84, "K": 0.88, "Ag": 0.53, "Cl": -0.77}, "charges_of_unlike_sites_e": {"Cl1": -0.85, "Cl2": -0.7, "Cl3": -0.77}, "mean_basin_volumes_Å3": {"Rb": 27.2, "K": 23.5, "Ag": 23.8, "Cl": 36.9}}, "structure": {"cell": {"a": 4.398, "b": 14.451, "c": 15.841}, "sites": [["Rb", "8f", 0, 0.3616, 0.056], ["K", "4c", 0, 0.1124, 0.25], ["Ag", "4c", 0, 0.8446, 0.25], ["Cl", "4a", 0, 0, 0], ["Cl", "4c", 0, 0.4431, 0.25], ["Cl", "8f", 0, 0.2822, 0.6347]], "relaxed_in": "r²SCAN+rVV10", "starting_structure": "a calculated one from the Alexandria database"}, "ground_state": {"method": "r²SCAN+rVV10", "program": "our DFT code", "energy_above_hull_meV_per_atom": 61, "magnetic_order": "none"}, "run_times": {"this_property": ["Our DFT code, r²SCAN+rVV10 single point with Bader charges (16 atoms, 80 k-points): 16 s on 16 vCPUs (Intel Xeon)."]}}